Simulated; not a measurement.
{"formula": "CuC3NH4I", "space_group": "P-1", "property": "quasiparticle band gap", "method": {"name": "G₀W₀ from r²SCAN with the DFT code's correction for the incomplete basis, without phonons or spin–orbit coupling, but for the values that name the coupling", "program": "The DFT code, with the basis correction from", "known_error": "In our tests on 40 compounds of Cu, G₀W₀ from r²SCAN with the basis correction and the self-energy's diagonal alone missed 26 measured band gaps by 0.3 eV on average (by 14% in the median) and by 0.8 at worst, and was too wide in 6 and too narrow in 20. It lay from 0.19 eV below to 0.78 eV above the 14 measured optical gaps, which excitons can lower, and differed from them by 7% in the median. Spin–orbit coupling was included in those tests."}, "notes": ["For the gap with spin–orbit coupling, each band edge is moved as the coupling moves it in r²SCAN.", "Excitons absorb light below this gap: in our calculations on halides by 0.1 eV in a network with a narrow gap, as in PbI₂, and by 0.5 to 2.3 eV where the gap is wide or the complexes are separate, as in NaCl, LiF and Cs₂TiBr₆.", "Coordinates of k are in the reciprocal axes of the conventional cell.", "The remaining notes are on the crystal's structure and ground state.", "Another structure of this formula may hold other molecules, as an isomer does, and then isn't a form of the same compound.", "r²SCAN binds monovalent Cu in halides too weakly against divalent Cu and the metal, by 0.3 to 0.5 eV for each Cu atom in our tests against measurement. So it makes the real CuCl, CuBr and CuI unstable, and halides with less Cu too stable."], "caution": "The crystal's structure or ground state is in some doubt; see the notes after the results.", "structure": {"cell": {"a": 4.203, "b": 7.983, "c": 8.173, "alpha": 111.43, "beta": 102.87, "gamma": 93.07}, "sites": [["N", "2i", 0.1155, 0.1502, 0.1651], ["H", "2i", 0.1502, -0.0078, 0.7299], ["H", "2i", 0.2704, 0.4176, 0.032], ["H", "2i", 0.3819, 0.6454, 0.8532], ["H", "2i", 0.5076, 0.2731, 0.9037], ["Cu", "2i", 0.2769, 0.3588, 0.4039], ["C", "2i", 0.0817, 0.9958, 0.8513], ["C", "2i", 0.1998, 0.1461, 0.0137], ["C", "2i", 0.413, 0.3056, 0.0239], ["I", "2i", 0.1717, 0.6833, 0.407]], "relaxed_in": "r²SCAN+rVV10", "starting_structure": "a measured one from the Crystallography Open Database"}, "values": {"band_gap_eV": 2.68, "gap_type": "indirect", "valence_top_at": "zone-boundary point k = (0, 0, 0.5)", "conduction_bottom_at": "zone-boundary point k = (0.5, 0, −0.5)", "least_direct_gap_eV": 2.88, "least_direct_gap_at": "zone-boundary point k = (0.5, 0.5, −0.5)", "numerical_error_eV": 0.25, "quasiparticle_weight_at_valence_top": 0.69, "quasiparticle_weight_at_conduction_bottom": 0.74, "gap_between_the_same_states_in_r²SCAN_eV": 1.12, "gap_between_the_same_states_with_bare_exchange_eV": 10.5, "band_gap_with_spin_orbit_eV": 2.62, "least_direct_gap_with_spin_orbit_eV": 2.88}, "ground_state": {"method": "r²SCAN+rVV10", "program": "dft", "energy_above_hull_meV_per_atom": 189, "band_gap_eV": 1.12, "band_gap_with_spin_orbit_eV": 1.06, "magnetic_order": "none"}, "notes_on_the_results": {"notes": ["G₀W₀ starts from r²SCAN without rVV10, whose gap on this structure is 1.12 eV.", "On 32 k-points, with the screening and the empty bands cut off at 100 eV, G₀W₀'s gap is an unconverged 2.50 eV between the final edge states. Extrapolating the mesh, from 12 and 32 points, changes that by 0.00 eV. The DFT code's own correction for the incomplete basis, taken from two further runs on that finer mesh, one without it and one with it and with the program's own choice of bands and screening cutoff, changes it by +0.18 eV. The numerical error is about ±0.25 eV, mostly from the basis. The basis's share of that error isn't measured for this crystal, but is taken as 40% of the correction, and at least 0.25 eV.", "G₀W₀ more than doubles r²SCAN's gap, so it depends more than usual on that start. In our tests on 14 such crystals (with an extrapolated basis), a start from HSE06 gave 0.1 to 1.3 eV more, with a median of 0.45.", "The compact d levels of Cu converge very slowly with the basis in GW, so where they form a band edge, the gap rests on the DFT code's correction for that basis, and may be off by a few tenths of an eV.", "As is usual, this G₀W₀ takes only the self-energy's diagonal, and linearises the quasiparticle equation. The weights Z are from the runs without the basis correction.", "The DFT code gives the quasiparticle levels and their correction for the basis, and our own scripts extrapolate them in k-points and interpolate them onto a denser mesh of k-points.", "The remaining notes are on the crystal's structure and ground state.", "Its volume ends 6% smaller than in the measured structure from which it began. The calculation leaves out thermal and zero-point expansion.", "Another structure of this formula, a measured one (COD 7217320) in space group Pcca, lies 5 meV per atom below the crystal."]}, "run_times": {"this_property": ["G₀W₀@r²SCAN quasiparticle energies with their ground state (20 atoms, 12 k-points, 616 bands, 100 eV screening cutoff): 7.5 min on 4 vCPUs (AMD EPYC).", "G₀W₀@r²SCAN quasiparticle energies with their ground state (20 atoms, 32 k-points, 616 bands, 100 eV screening cutoff): 7.3 min on 16 vCPUs (AMD EPYC).", "r²SCAN+rVV10 single point with band energies, 2 runs (20 atoms, 48 k-points): 6 s (bands at 3 k-points) and 10 s (bands at 16 k-points) on 16 vCPUs.", "G₀W₀@r²SCAN quasiparticle energies without the basis correction, with their ground state (20 atoms, 32 k-points, 616 bands, 100 eV screening cutoff): 76 s on 4 vCPUs (AMD EPYC).", "G₀W₀@r²SCAN quasiparticle energies with the basis correction, with their ground state (20 atoms, 32 k-points, 370 bands, 101 eV screening cutoff): 74 s on 4 vCPUs (AMD EPYC).", "r²SCAN single point (20 atoms, 48 k-points): 8 s on 4 vCPUs (AMD EPYC).", "r²SCAN single point (20 atoms, 168 k-points): 7 s on 16 vCPUs (AMD EPYC).", "r²SCAN single point with band energies, 3 runs (20 atoms, 48 k-points): from 4 s (bands at 30 k-points) to 8 s (bands at 77 k-points) on 16 vCPUs (AMD EPYC), summing to 20 s.", "r²SCAN single point with band energies (20 atoms, 48 k-points, bands at 3 k-points): 18 s on 4 vCPUs (Intel Xeon).", "r²SCAN+SOC single point with band energies (20 atoms, 48 k-points, with a search for the band edges): 4.8 min on 16 vCPUs (AMD EPYC).", "Together these used 4.1 vCPU-hours."]}}